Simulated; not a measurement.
{"formula": "C12H16O6", "space_group": "P-1", "property": "Bader charges", "method": {"name": "r²SCAN+rVV10, with Bader's analysis of the density", "program": "our DFT code", "known_error": "In our tests on over 100 crystals, our DFT code's and VASP's mean charges of an element differed by 0.01 e in the median, and by about 0.3 e at most, in perchlorates, where our DFT code's match a calculation with all the electrons."}, "notes": ["Sites are numbered by element in the order of the structure's list, and are given only where an element's atoms differ by 0.05 e or more.", "A Bader charge is not an oxidation state: in a salt it's usually smaller, and in an alloy it also counts how the atoms share the space.", "Our own script averages the atoms' charges, and gives any maximum of the density on a bond between two like atoms of a non-metal or metalloid to those atoms.", "The remaining notes are on the crystal's structure and ground state.", "In a crystal of molecules, the gap in r²SCAN+rVV10 was typically 35 to 45% narrower than by G₀W₀ in our tests."], "structure": {"cell": {"a": 6.75, "b": 9.322, "c": 10.108, "alpha": 103.07, "beta": 90.14, "gamma": 106.05}, "sites": [["C", "2i", -0.0019, 0.4434, 0.2949], ["C", "2i", 0.1976, 0.279, 0.9953], ["C", "2i", 0.2054, 0.019, 0.5982], ["C", "2i", 0.2747, 0.6664, 0.3027], ["C", "2i", 0.3622, 0.2634, 0.899], ["C", "2i", 0.3816, 0.3534, 0.7907], ["C", "2i", 0.3841, 0.1035, 0.8304], ["C", "2i", 0.4122, 0.0998, 0.6791], ["C", "2i", 0.4278, 0.2954, 0.5384], ["C", "2i", 0.4212, 0.8483, 0.0772], ["C", "2i", 0.485, 0.247, 0.3056], ["C", "2i", 0.49, 0.2728, 0.6756], ["H", "2i", 0.0142, 0.6679, 0.6839], ["H", "2i", 0.0677, 0.5702, 0.8075], ["H", "2i", 0.0781, 0.49, 0.6304], ["H", "2i", 0.0469, 0.2371, 0.9389], ["H", "2i", 0.0886, 0.0767, 0.6349], ["H", "2i", 0.1513, 0.9001, 0.6067], ["H", "2i", 0.1962, 0.2119, 0.0711], ["H", "2i", 0.2171, 0.0155, 0.49], ["H", "2i", 0.2216, 0.3994, 0.0468], ["H", "2i", 0.2262, 0.3433, 0.7513], ["H", "2i", 0.2688, 0.0034, 0.8485], ["H", "2i", 0.3388, 0.159, 0.2707], ["H", "2i", 0.3935, 0.7797, 0.7571], ["H", "2i", 0.4597, 0.475, 0.8301], ["H", "2i", 0.4692, 0.3594, 0.3035], ["H", "2i", 0.4716, 0.9571, 0.3597], ["O", "2i", 0.1575, 0.7397, 0.2879], ["O", "2i", 0.2169, 0.518, 0.3046], ["O", "2i", 0.287, 0.345, 0.5165], ["O", "2i", 0.2931, 0.9051, 0.0482], ["O", "2i", 0.4306, 0.7027, 0.0231], ["O", "2i", 0.4551, 0.7549, 0.5578]], "relaxed_in": "r²SCAN+rVV10", "starting_structure": "a measured one from the Crystallography Open Database"}, "values": {"mean_charges_e": {"C": 0.51, "H": 0.06, "O": -1.18}, "charges_of_unlike_sites_e": {"C1": 0.4, "C2": -0.02, "C3": -0.02, "C4": 1.67, "C5": 0.35, "C6": -0.01, "C7": -0.02, "C8": 0.05, "C9": 1.67, "C10": 1.65, "C11": 0.41, "C12": 0.02, "H1": 0.06, "H2": 0.06, "H3": 0.1, "H4": 0.09, "H5": 0.03, "H6": 0.02, "H7": 0.03, "H8": 0.02, "H9": 0.03, "H10": 0.09, "H11": 0.08, "H12": 0.06, "H13": 0.05, "H14": 0.06, "H15": 0.08, "H16": 0.05, "O1": -1.23, "O2": -1.15, "O3": -1.22, "O4": -1.25, "O5": -1.07, "O6": -1.15}, "mean_basin_volumes_Å3": {"C": 7.2, "H": 6.4, "O": 16.1}}, "ground_state": {"method": "r²SCAN+rVV10", "program": "our DFT code", "energy_above_hull_meV_per_atom": 197, "magnetic_order": "none"}, "notes_on_the_results": {"notes": ["The basins leave out 4% of the cell, where the density is under 0.001 electrons per bohr³.", "The remaining notes are on the crystal's structure and ground state.", "Its volume ends 6% smaller than in the measured structure from which it began. The calculation leaves out thermal and zero-point expansion.", "Another structure of this formula, a measured one (COD 2015669) in space group P2_1/c, made of separate C₆H₈O₃ molecules, lies 47 meV per atom below the crystal."]}, "run_times": {"this_property": ["Our DFT code, r²SCAN+rVV10 single point with Bader charges (68 atoms, 72 k-points): 32 s on 16 vCPUs (AMD EPYC)."]}}